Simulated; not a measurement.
{"formula": "BaSrCu2Se2F2", "space_group": "P4mm", "property": "point defect", "of": {"defect": "V on Cu's site"}, "method": {"name": "r²SCAN supercell at one k-point, searched from several starting structures in PBEsol, relaxed in VASP, given its energies by single points in our DFT code, corrected for its size, and set against HSE06's band edges", "program": "VASP 6.6.1 for the supercells' structures, with our DFT code for their energies, our DFT code for the band edges and the permittivity, and pydefect 0.10.1 for the correction", "known_error": "Twenty-nine levels of Ti to Cu, nearly all in tetrahedral semiconductors, were 0.2 eV from measured ones on average, but both in gaps of over 3.5 eV were 0.8 too high; formation energies were 0.5 eV off for Schottky and Frenkel pairs, nearly all in halides, and a like calculation of neutral oxygen vacancies was 0.8 eV off. All those tests but the oxygen vacancies' had VASP's energies for the supercells, and not our DFT code's. The cells weren't relaxed again in our DFT code, which would usually change the energies only slightly. A capture's relaxation and emission peak are more sensitive to that."}, "notes": ["Charges from +4 to −4 were calculated, in a supercell of 64 atoms whose images lie 11.7 Å apart. There, at one mean-value k-point, away from Γ, VASP relaxed 51 defect structures with PBEsol, and then, with r²SCAN, the best at each charge that the defect held. A relaxation stops, often at its first step in the second functional, once it is predicted to gain under 4 meV more in the first or 8 meV in the second, and that gain is counted. One that runs out of steps may have up to 50 meV left. The size correction (after Kumagai and Oba) uses a static permittivity of 11.9 to 13.1 by axis.", "F₂ is taken as no richer than at 1000 K and 1 bar, and all else is at 0 K.", "The remaining notes are on the crystal's structure and ground state.", "r²SCAN puts Cu's and Ag's filled d levels too high, so such a compound's gap is typically 0.6 to 1.1 eV too narrow, and can close."], "caution": "Some of these results are doubtful; see the notes after them.", "values": {"host_band_gap_eV": 2.53, "stable_charges": [2, 1, 0, -1, -2], "transition_levels": [{"charges": "+2/+1", "above_valence_band_eV": 0.64, "below_conduction_band_eV": 1.89}, {"charges": "+1/0", "above_valence_band_eV": 1.58, "below_conduction_band_eV": 0.94}, {"charges": "0/-1", "above_valence_band_eV": 1.94, "below_conduction_band_eV": 0.59}, {"charges": "-1/-2", "above_valence_band_eV": 2.48, "below_conduction_band_eV": 0.04}], "formation_energy_with_fermi_level_at_valence_band_top_eV": {"+4": 1.78, "+2": 1.03, "+1": 1.67, "0": 3.25, "-1": 5.19, "-2": 7.67, "-3": 10.49, "-4": 13.64}, "formation_energy_with_fermi_level_in_mid_gap_eV": 2.93, "growth_for_these_energies": {"favours_the_defect": "most", "chemical_potentials_from_elements_at_0_K_eV": {"V": -2.44, "Cu": 0.0}, "in_equilibrium_with": ["the phases into which the crystal would decompose, in its place", "elemental Cu", "solid BaCuSeF from the Materials Project", "solid SrCuSeF from the Materials Project", "solid BaSe from the Materials Project", "solid SrF₂ from the Materials Project", "solid Cu₃VSe₄ from the Materials Project"]}, "unpaired_electrons": {"+2": 2, "+1": 3, "0": 4, "-1": 5, "-2": 4}, "capture_of_a_carrier": {"charge_before": 0, "captures": "hole", "zero_phonon_line_eV": 1.58, "relaxation_energy_eV": 0.41, "mean_phonon_energy_meV": 18, "huang_rhys_factor": null, "classical_barrier_to_nonradiative_capture_eV": null, "emission_peak_if_radiative_eV": 1.18, "emission_width_at_300_K_eV": 0.35}}, "structure": {"cell": {"a": 4.134, "c": 9.022}, "sites": [["Ba", "1a", 0, 0, 0], ["Sr", "1b", 0.5, 0.5, 0.3323], ["Cu", "2c", 0.5, 0, 0.659], ["Se", "1a", 0, 0, 0.501], ["Se", "1b", 0.5, 0.5, 0.8199], ["F", "2c", 0.5, 0, 0.1803]], "relaxed_in": "r²SCAN", "starting_structure": "a calculated one from the Open Quantum Materials Database"}, "ground_state": {"method": "r²SCAN", "program": "our DFT code", "energy_above_hull_meV_per_atom": 6, "magnetic_order": "none"}, "notes_on_the_results": {"notes": ["Aligned by the mean electrostatic potential, HSE06's valence-band top lies 0.63 eV below r²SCAN's, and its conduction-band bottom 0.09 eV above r²SCAN's, whose gap is 1.80 eV with the supercell's settings. Unless it is said below, a deep level stays put while those edges move, so its depth changes by that edge's shift.", "The formation energies and levels are from single points in our DFT code with r²SCAN, at the same k-point, on the structures that VASP relaxed: the perfect cell's and the defect's at charges of +4, +2, +1, 0, −1, −2, −3 and −4. The elements' energies are our DFT code's too, as the chemical potentials are. The structures, the spins, the orbitals that decide which states count and the relaxation that follows a capture are VASP's. So are r²SCAN's own gap and band edges above. Any other structure's energy is VASP's, plus the two codes' difference at the nearest of those charges.", "At a charge of +2, with two unpaired electrons and 93% of the atoms' spin on one V, it has 4 Se at 2.44 Å and 4 Cu at 3.03 Å, where Cu had 4 Se at 2.52 Å and 4 Cu at 2.92 Å. At a charge of +1, with three unpaired electrons and 94% of the atoms' spin on one V, it has 4 Se at 2.47 to 2.56 Å and 4 Cu at 2.88 to 3.11 Å, where Cu had 4 Se at 2.52 Å and 4 Cu at 2.92 Å. At a charge of 0, with four unpaired electrons and 91% of the atoms' spin on one V, it has 4 Se at 2.54 to 2.62 Å and 4 Cu at 2.89 to 2.95 Å, where Cu had 4 Se at 2.52 Å and 4 Cu at 2.92 Å. At a charge of −1, with five unpaired electrons and 81% of the atoms' spin on one V, it has 4 Se at 2.57 to 2.79 Å and 4 Cu at 2.73 to 3.08 Å, where Cu had 4 Se at 2.52 Å and 4 Cu at 2.92 Å (of which 1 Cu is now 3.20 Å away), and lies 0.3 Å off the site, and one Cu atom has moved 1.0 Å towards the defect's site. At a charge of −2, with four unpaired electrons and 84% of the atoms' spin on one V, it has 4 Cu at 2.51 to 2.81 Å and 4 Se at 2.63 to 2.75 Å, where Cu had 4 Se at 2.52 Å and 4 Cu at 2.92 Å (of which 1 Cu is now 3.26 Å away), and lies 0.3 Å off the site, and one Cu atom has moved 1.4 Å towards the defect's site.", "These energies put the crystal 6 meV per atom above its competing phases of other formulas, which is within the functional's error, so it is taken as level with them, which narrows the chemical potentials' range or fixes them.", "At a charge of 0 the defect can capture a hole from the valence-band top, which frees 1.58 eV. The atoms then move, by 3.1 amu^½ Å in mass-weighted distance, and give 0.41 eV to phonons, so the emission peaks at 1.18 eV. Of that relaxation, 0.18 eV is the correction for the cell's size, mostly for the ions' polarisation beyond it. The motion and its forces are only those within the cell. By the forces that set off that motion, the phonons' mean energy is 18 meV. That makes the band 0.20 eV wide at half its height in the cold, and 0.35 eV at 300 K. The classical barrier to capture and the Huang–Rhys factor are too sensitive to the small forces that were left on the initial structure to be given. Any error in HSE06's gap passes into these energies. Stiff modes rule the phonons' mean energy, so a Huang–Rhys factor made from it would be a lower bound. This isn't the light of a transition within V's own d or f shells, which wasn't calculated. In our tests in GaN, this method's emission peaks were 0.15 to 0.9 eV too low.", "Where V has a partly filled d or f shell, its levels are less sure, since r²SCAN misplaces such a shell. That near the conduction-band bottom, and at so high a charge, (−1/−2) may not lie in the gap at all, given the error of the correction for the cell's size.", "At a charge of −3 and −4, where it isn't stable, the last carriers may be the band's own, which only so small a cell holds near the defect. The size correction reaches 2.2 eV, so the energy at a charge of +4 and −4 is less sure. The level (−1/−2) lies inside r²SCAN's own conduction band, and would leave the gap if it moved with that edge to HSE06's. Only the nearest neighbours are listed, so longer bonds may be left out. HSE06 often makes so wide a gap too narrow, by a few tenths of an eV or, in the widest, by over 2 eV, so levels may lie further from one edge or both than is given, and one just inside the true gap may be missed. The edges' error also passes into the formation energies of charged states, and of those with a shallow or localised carrier."]}, "run_times": {"this_property": ["Our DFT code, r²SCAN single point (8 atoms, 64 k-points): 7 s on 4 vCPUs (Intel Xeon).", "Our DFT code, HSE06 single point (8 atoms, 64 k-points): 15 s on 16 vCPUs (AMD EPYC).", "Our DFT code, r²SCAN single point with band energies (8 atoms, 128 k-points, bands at 4 k-points): 12 s on 4 vCPUs (Intel Xeon).", "Our DFT code, r²SCAN DFPT Γ-point phonons, permittivity and Born charges with their ground state (8 atoms, 100 k-points, further k-points of its own for the field's response): 36 s on 16 vCPUs (AMD EPYC).", "pydefect, finite-size charge corrections, 56 runs: 1 to 3 s each on 4 vCPUs, summing to 1.9 min.", "Our DFT code, r²SCAN single point, 9 runs (64 atoms, 1 k-point): from 95 s (charged cell) to 8.2 min (spin-polarised) on 4 vCPUs (Intel Xeon), summing to 30 min.", "Its runs, timed or not, include those on the perfect crystal, and any on an element, but not those behind its hull of competing phases."]}}